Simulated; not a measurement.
{"material": "VRh₃ on Ge(001)", "family": "metallic compounds on silicon and germanium", "design": {"semiconductor": "Ge", "face": "(001)", "contact": "VRh3"}, "name": "VRh₃ on Ge(001)", "semiconductor": "Ge", "semiconductor_face": "(001)", "contact": "VRh3", "contact_structure": "relaxed from COD 1523066", "contact_space_group": "Pm-3m", "spin": "none, so any magnetic order is left out", "terminating_element": null, "segregated_element": null, "method": "Periodic cells of alternating semiconductor and contact, each with two interfaces and its own orientation of the contact, which takes the strain. The learned potential PET-MAD chose each cell's endings and arrangement. Our DFT code then relaxed all but the semiconductor's middle in r²SCAN (PAW, 480 eV). A barrier joins r²SCAN's Fermi level to the bulk's HSE06 band edges through the electrostatic potential in that middle, with spin–orbit coupling in the valence edge. It and the interface energy are means of the cell's two interfaces. The interface energy is against the bulk semiconductor and the strained contact, whose strain energy is the learned potential's, at the chemical potentials given, and against the pure element for any added atoms. A relaxation has settled once its forces are under 0.12 eV/Å and the next step promises under 0.03 eV, or once they are under 0.35 eV/Å and two steps have gained under 0.03 eV.", "check_against_measurements": {"summary": "This method failed its comparison with measurements on such contacts. Against published barriers of 12 compound contacts on Si and Ge, half of them sputtered nitrides and most with one reading, it was 0.30 eV off (root mean square). The difference between two contacts was 0.36 eV off, which is worse than the 0.26 eV of predicting none, and had the right sign in only 7 of 18 pairs that differ by 0.2 eV or more. Three of the nitrides, including the worst miss, had an amorphous layer at the interface, which the calculation lacks, but it fails without them too. SiGe and interface energies are unchecked. So these values are this method's, and aren't known to be a real contact's.", "properties": {}}, "known_limit": "In the comparison with measurements, six of the seven contacts on Ge whose electron barriers were calculated under 0.35 eV measure 0.49 to 0.60 eV. So a low calculated electron barrier on Ge, or a high one for holes, is probably not a real contact's.", "notes": ["every interface is clean and at 0 K; the search lets the outer 3 to 4 Å of each crystal mix, which for a reactive metal can take up most or all of the contact, as that may be only 11 Å thick", "the search is short and can miss the lowest arrangement, and the barriers have no image lowering or band bending", "the k-mesh is shifted to leave out the zone's centre, so states at a band's very edge aren't sampled; a negative barrier means that the Fermi level lies in the band, and its size is rough", "VASP supplied the band edges' small steps from the k-mesh to the true extrema, and the spin–orbit shift"], "caution": "Some of these results are doubtful; see the notes after them.", "electron_barrier_eV": 0.7, "hole_barrier_eV": -0.04, "hse06_band_gap_eV": 0.65, "interface_energy_J_per_m2": 0.08, "values_are": "means over the cells", "cells_without_a_result": 0, "barrier_standard_error_eV": 0.1, "barrier_standard_error_is": "from the 0.14 eV by which such a contact's cells usually scatter", "chemical_potentials_against_the_elements_eV": {"Ge": 0.0, "V": -0.83, "Rh": -0.28}, "cells": [{"contact_face": "(110)", "contact_strains_percent": [0.9, -4.9], "area_angstrom2": 96.6, "formula": "Ge113Rh85V25", "electron_barrier_eV": 0.7, "hole_barrier_eV": -0.04, "interface_energy_J_per_m2": 0.21, "rough_electron_barriers_at_the_semiconductors_upper_and_lower_faces_from_the_field_in_its_middle_eV": [0.87, 0.52], "k_mesh": [4, 4, 1], "largest_force_eV_per_angstrom": 0.117, "relaxation_settled": true, "thickest_mixed_layer_angstrom": 3.6, "contact_atoms": 110, "contact_atoms_over_3.6_angstrom_from_the_semiconductors": 54, "structure_from_the_learned_potential": {"lattice_angstrom": [[4.013, 8.027, 0.0], [-8.027, 8.027, 0.0], [0.639, -3.588, 40.844]], "species": ["Rh", "Rh", "Rh", "Rh", "Rh", "Rh", "Rh", "Rh", "Rh", "Rh", "V", "Rh", "V", "V", "Rh", "V", "V", "Rh", "Rh", "Rh", "Ge", "Ge", "Rh", "Ge", "Rh", "Rh", "Rh", "Rh", "Rh", "Ge", "Rh", "Rh", "Ge", "Ge", "Ge", "Rh", "Rh", "Ge", "Ge", "Ge", "Rh", "Rh", "Ge", "Ge", "Ge", "Ge", "Ge", "Ge", "Ge", "Ge", "Ge", "Ge", "Ge", "Ge", "Ge", "Ge", "Ge", "Ge", "Ge", "Ge", "Ge", "Ge", "Ge", "Ge", "Ge", "Ge", "Ge", "Ge", "Ge", "Ge", "Ge", "Ge", "Ge", "Ge", "Ge", "Ge", "Ge", "Ge", "Ge", "Ge", "Ge", "Ge", "Ge", "Ge", "Ge", "Ge", "Ge", "Ge", "Ge", "Ge", "Ge", "Ge", "Ge", "Ge", "Ge", "Ge", "Ge", "Ge", "Ge", "Ge", "Ge", "Ge", "Ge", "Ge", "Ge", "Ge", "Ge", "Ge", "Ge", "Ge", "Ge", "Ge", "Ge", "Ge", "Ge", "Ge", "Ge", "Ge", "Ge", "Ge", "Ge", "Ge", "Ge", "Ge", "Ge", "Ge", "Ge", "Ge", "Ge", "Ge", "Ge", "Ge", "Ge", "Ge", "Ge", "Rh", "Ge", "Ge", "Rh", "Rh", "Ge", "Rh", "Rh", "Ge", "Ge", "Rh", "Ge", "Rh", "Rh", "Ge", "Rh", "Ge", "Ge", "Rh", "Rh", "Rh", "Rh", "Ge", "V", "V", "V", "V", "V", "Rh", "Rh", "Rh", "Rh", "Rh", "Rh", "Rh", "Rh", "Rh", "Rh", "V", "V", "V", "V", "V", "Rh", "Rh", "Rh", "Rh", "Rh", "Rh", "Rh", "Rh", "Rh", "Rh", "Rh", "Rh", "Rh", "Rh", "Rh", "V", "V", "V", "V", "V", "Rh", "Rh", "Rh", "Rh", "Rh", "Rh", "Rh", "Rh", "Rh", "Rh", "Rh", "Rh", "Rh", "Rh", "Rh", "V", "V", "V", "V", "V", "Rh", "Rh", "Rh", "Rh", "Rh"], "cartesian_positions_angstrom": [[-2.369, 9.228, -16.47], [-6.599, 10.144, -16.444], [-0.951, 6.922, -16.448], [-3.535, 11.647, -16.424], [-4.242, 5.234, -16.43], [2.038, 8.404, -16.412], [1.025, 10.9, -16.422], [-5.38, 7.737, -16.372], [0.178, 4.491, -16.363], [-4.789, 14.049, -16.336], [-0.857, 2.443, -15.268], [-1.226, 11.147, -15.24], [-0.081, 8.894, -15.193], [-2.462, 13.72, -15.171], [-7.699, 8.131, -15.213], [-3.39, 7.216, -15.033], [-5.566, 12.143, -14.951], [-2.022, 5.049, -14.958], [-4.512, 9.756, -14.813], [1.023, 6.43, -14.64], [-3.073, 3.166, -13.811], [-6.761, 9.878, -13.793], [-2.202, 9.05, -13.807], [2.337, 8.277, -13.775], [-3.164, 11.811, -13.69], [-4.553, 5.116, -13.639], [0.189, 4.032, -13.593], [-4.309, 14.242, -13.506], [-5.744, 7.605, -13.425], [-1.134, 6.823, -13.4], [0.169, 8.893, -12.675], [-1.487, 2.193, -12.352], [-1.294, 11.013, -12.352], [1.723, 5.491, -12.329], [-4.049, 9.062, -12.219], [-5.376, 11.075, -12.17], [-2.027, 5.053, -12.032], [-4.156, 6.379, -11.63], [-7.404, 7.598, -11.606], [-3.654, 12.767, -11.542], [2.261, 7.635, -11.204], [-2.16, 7.876, -11.135], [-0.03, 3.606, -11.117], [1.422, 9.975, -10.165], [-1.122, 9.983, -10.104], [-6.133, 10.312, -10.006], [-1.925, 13.955, -9.956], [-1.276, 5.846, -9.86], [1.229, 5.945, -9.7], [-2.066, 7.985, -8.638], [-6.109, 8.11, -8.69], [1.981, 8.085, -8.618], [-1.866, 11.909, -8.554], [-1.978, 3.883, -8.512], [-5.988, 12.078, -8.353], [-4.083, 8.073, -7.206], [-0.045, 8.042, -7.164], [3.983, 8.037, -7.174], [-3.9, 12.045, -7.11], [-3.954, 4.053, -7.064], [-0.004, 3.945, -7.012], [-0.001, 1.949, -5.649], [-0.012, 6.027, -5.691], [0.001, 10.04, -5.686], [-4.015, 6.085, -5.699], [-4.009, 10.036, -5.696], [-3.994, 14.064, -5.705], [-6.02, 6.02, -4.257], [-6.02, 10.033, -4.257], [2.007, 6.02, -4.257], [-2.007, 2.007, -4.257], [-2.007, 6.02, -4.257], [-2.007, 10.033, -4.257], [-6.02, 8.027, -2.838], [-6.02, 12.04, -2.838], [2.007, 8.027, -2.838], [-2.007, 4.013, -2.838], [-2.007, 8.027, -2.838], [-2.007, 12.04, -2.838], [-4.013, 4.013, -1.419], [-4.013, 8.027, -1.419], [-4.013, 12.04, -1.419], [-8.027, 8.027, -1.419], [0.0, 4.013, -1.419], [0.0, 8.027, -1.419], [-4.013, 6.02, 0.0], [-4.013, 10.033, 0.0], [-4.013, 14.047, 0.0], [0.0, 2.007, 0.0], [0.0, 6.02, 0.0], [0.0, 10.033, 0.0], [-2.007, 2.007, 1.419], [-2.007, 6.02, 1.419], [-2.007, 10.033, 1.419], [-6.02, 6.02, 1.419], [-6.02, 10.033, 1.419], [2.007, 6.02, 1.419], [-2.007, 4.013, 2.838], [-2.007, 8.027, 2.838], [-2.007, 12.04, 2.838], [-6.02, 8.027, 2.838], [-6.02, 12.04, 2.838], [2.007, 8.027, 2.838], [-8.027, 8.027, 4.257], [0.0, 4.013, 4.257], [0.0, 8.027, 4.257], [-4.013, 4.013, 4.257], [-4.013, 8.027, 4.257], [-4.013, 12.04, 4.257], [-0.043, 1.997, 5.581], [0.016, 6.031, 5.72], [-0.05, 10.049, 5.698], [-4.019, 6.01, 5.752], [-3.984, 10.042, 5.642], [-3.994, 14.03, 5.749], [-6.059, 9.952, 6.889], [-1.992, 2.002, 7.017], [-1.976, 6.06, 7.191], [2.015, 6.029, 7.208], [-2.062, 10.141, 7.189], [-2.01, 14.031, 7.264], [-6.08, 11.855, 8.375], [-6.076, 8.115, 8.506], [2.102, 8.129, 8.581], [-1.804, 3.961, 8.521], [-2.032, 8.121, 8.609], [-1.937, 12.13, 8.907], [-4.171, 10.926, 9.604], [0.277, 11.349, 9.845], [0.067, 8.743, 9.858], [0.133, 3.202, 9.964], [-4.136, 8.434, 10.004], [0.06, 0.56, 10.059], [-1.007, 5.862, 10.901], [-5.204, 13.548, 10.97], [-3.102, 12.253, 11.345], [-1.928, 10.107, 11.85], [-5.446, 10.842, 12.014], [0.749, 4.527, 11.968], [-0.539, 8.011, 12.07], [-3.274, 4.385, 12.085], [-3.917, 15.265, 12.158], [-5.041, 8.314, 12.433], [-5.807, 6.024, 12.471], [1.573, 7.166, 13.156], [-1.546, 5.554, 13.324], [-2.732, 7.926, 13.426], [-1.149, 11.815, 13.49], [-5.014, 13.107, 13.526], [0.379, 9.77, 13.546], [-3.641, 10.432, 13.615], [-7.138, 8.933, 13.639], [-0.501, 3.296, 13.614], [-4.079, 6.164, 14.437], [2.568, 9.227, 14.452], [-6.189, 10.978, 14.681], [-0.59, 7.704, 14.797], [-3.054, 12.526, 14.938], [-2.791, 3.823, 14.91], [0.684, 5.329, 14.933], [-4.274, 14.942, 14.972], [-4.956, 8.564, 15.05], [-1.755, 9.93, 15.14], [-1.694, 5.666, 16.103], [-6.123, 6.482, 16.168], [-7.25, 8.911, 16.163], [-0.453, 3.269, 16.151], [-2.877, 8.013, 16.215], [1.648, 7.327, 16.183], [-0.867, 12.141, 16.21], [0.469, 9.701, 16.23], [-4.009, 10.55, 16.287], [-5.2, 12.93, 16.279], [-3.833, 6.06, 17.594], [-6.264, 10.909, 17.509], [-0.636, 7.71, 17.606], [-3.045, 12.557, 17.776], [2.619, 9.336, 17.656], [-2.627, 3.701, 17.566], [-5.054, 8.501, 17.596], [0.537, 5.317, 17.502], [-1.81, 10.084, 17.612], [-4.237, 14.956, 17.646], [-6.026, 6.52, 18.956], [-0.396, 3.323, 18.94], [-2.846, 8.097, 18.962], [-5.298, 12.911, 18.963], [0.381, 9.714, 18.956], [-0.816, 12.119, 18.964], [-7.233, 8.936, 18.966], [-1.638, 5.713, 18.916], [-4.048, 10.499, 18.98], [1.553, 7.306, 18.931], [-5.041, 8.532, 20.396], [0.574, 5.332, 20.366], [-1.825, 10.106, 20.33], [-4.245, 14.92, 20.268], [-2.63, 3.679, 20.33], [-3.839, 6.097, 20.322], [-6.236, 10.908, 20.366], [-0.624, 7.695, 20.312], [-3.041, 12.53, 20.296], [2.578, 9.339, 20.282], [-7.288, 8.893, 21.689], [-1.657, 5.682, 21.652], [-4.004, 10.549, 21.712], [1.628, 7.338, 21.67], [-0.837, 12.111, 21.709], [-6.05, 6.496, 21.671], [-0.425, 3.3, 21.67], [-2.818, 8.126, 21.686], [-5.234, 12.936, 21.699], [0.349, 9.698, 21.689], [-6.247, 10.885, 22.97], [-0.644, 7.677, 23.049], [-3.026, 12.543, 23.094], [2.615, 9.352, 23.114], [-3.84, 6.112, 22.992], [-5.05, 8.532, 22.999], [0.545, 5.367, 22.99], [-1.85, 10.135, 23.135], [-4.199, 14.897, 23.074], [-2.602, 3.622, 23.042]]}, "structure_relaxed_in_r2scan": {"lattice_angstrom": [[4.013, 8.027, 0.0], [-8.027, 8.027, 0.0], [0.665, -3.571, 40.808]], "species": ["Rh", "Rh", "Rh", "Rh", "Rh", "Rh", "Rh", "Rh", "Rh", "Rh", "V", "Rh", "V", "V", "Rh", "V", "V", "Rh", "Rh", "Rh", "Ge", "Ge", "Rh", "Ge", "Rh", "Rh", "Rh", "Rh", "Rh", "Ge", "Rh", "Rh", "Ge", "Ge", "Ge", "Rh", "Rh", "Ge", "Ge", "Ge", "Rh", "Rh", "Ge", "Ge", "Ge", "Ge", "Ge", "Ge", "Ge", "Ge", "Ge", "Ge", "Ge", "Ge", "Ge", "Ge", "Ge", "Ge", "Ge", "Ge", "Ge", "Ge", "Ge", "Ge", "Ge", "Ge", "Ge", "Ge", "Ge", "Ge", "Ge", "Ge", "Ge", "Ge", "Ge", "Ge", "Ge", "Ge", "Ge", "Ge", "Ge", "Ge", "Ge", "Ge", "Ge", "Ge", "Ge", "Ge", "Ge", "Ge", "Ge", "Ge", "Ge", "Ge", "Ge", "Ge", "Ge", "Ge", "Ge", "Ge", "Ge", "Ge", "Ge", "Ge", "Ge", "Ge", "Ge", "Ge", "Ge", "Ge", "Ge", "Ge", "Ge", "Ge", "Ge", "Ge", "Ge", "Ge", "Ge", "Ge", "Ge", "Ge", "Ge", "Ge", "Ge", "Ge", "Ge", "Ge", "Ge", "Ge", "Ge", "Ge", "Ge", "Ge", "Ge", "Rh", "Ge", "Ge", "Rh", "Rh", "Ge", "Rh", "Rh", "Ge", "Ge", "Rh", "Ge", "Rh", "Rh", "Ge", "Rh", "Ge", "Ge", "Rh", "Rh", "Rh", "Rh", "Ge", "V", "V", "V", "V", "V", "Rh", "Rh", "Rh", "Rh", "Rh", "Rh", "Rh", "Rh", "Rh", "Rh", "V", "V", "V", "V", "V", "Rh", "Rh", "Rh", "Rh", "Rh", "Rh", "Rh", "Rh", "Rh", "Rh", "Rh", "Rh", "Rh", "Rh", "Rh", "V", "V", "V", "V", "V", "Rh", "Rh", "Rh", "Rh", "Rh", "Rh", "Rh", "Rh", "Rh", "Rh", "Rh", "Rh", "Rh", "Rh", "Rh", "V", "V", "V", "V", "V", "Rh", "Rh", "Rh", "Rh", "Rh"], "cartesian_positions_angstrom": [[-2.36, 9.215, -16.423], [-6.652, 10.12, -16.405], [-0.994, 6.901, -16.359], [-3.527, 11.628, -16.408], [-4.274, 5.216, -16.422], [2.047, 8.387, -16.423], [0.977, 10.883, -16.438], [-5.453, 7.73, -16.376], [0.148, 4.472, -16.325], [-4.796, 14.038, -16.332], [-0.937, 2.448, -15.223], [-1.236, 11.145, -15.218], [-0.077, 8.889, -15.156], [-2.491, 13.728, -15.134], [-7.727, 8.098, -15.202], [-3.438, 7.198, -15.064], [-5.6, 12.122, -14.979], [-2.072, 4.946, -14.989], [-4.512, 9.72, -14.806], [1.088, 6.434, -14.646], [-3.125, 3.145, -13.755], [-6.806, 9.871, -13.813], [-2.199, 9.054, -13.764], [2.329, 8.303, -13.756], [-3.185, 11.808, -13.686], [-4.549, 5.135, -13.661], [0.183, 4.058, -13.591], [-4.345, 14.234, -13.448], [-5.774, 7.602, -13.409], [-1.14, 6.799, -13.528], [0.174, 8.901, -12.665], [-1.481, 2.226, -12.32], [-1.348, 10.976, -12.33], [1.683, 5.503, -12.291], [-4.064, 8.99, -12.216], [-5.348, 11.038, -12.224], [-2.024, 5.099, -12.061], [-4.134, 6.355, -11.615], [-7.409, 7.575, -11.571], [-3.684, 12.754, -11.524], [2.251, 7.679, -11.206], [-2.104, 7.879, -11.136], [0.007, 3.595, -11.095], [1.419, 10.018, -10.141], [-1.138, 10.023, -10.052], [-6.09, 10.294, -10.027], [-1.914, 13.982, -9.933], [-1.238, 5.861, -9.886], [1.267, 5.971, -9.66], [-2.054, 7.987, -8.635], [-6.074, 8.113, -8.659], [1.982, 8.092, -8.587], [-1.881, 11.954, -8.518], [-1.971, 3.916, -8.501], [-5.982, 12.064, -8.362], [-4.059, 8.08, -7.179], [-0.052, 8.049, -7.155], [4.005, 8.035, -7.163], [-3.912, 12.04, -7.087], [-3.951, 4.056, -7.052], [0.006, 3.956, -7.011], [0.0, 1.956, -5.648], [-0.015, 6.034, -5.686], [0.002, 10.042, -5.679], [-4.014, 6.083, -5.687], [-4.007, 10.038, -5.679], [-3.993, 14.068, -5.695], [-6.02, 6.02, -4.257], [-6.02, 10.033, -4.257], [2.007, 6.02, -4.257], [-2.007, 2.007, -4.257], [-2.007, 6.02, -4.257], [-2.007, 10.033, -4.257], [-6.02, 8.027, -2.838], [-6.02, 12.04, -2.838], [2.007, 8.027, -2.838], [-2.007, 4.013, -2.838], [-2.007, 8.027, -2.838], [-2.007, 12.04, -2.838], [-4.013, 4.013, -1.419], [-4.013, 8.027, -1.419], [-4.013, 12.04, -1.419], [-8.027, 8.027, -1.419], [0.0, 4.013, -1.419], [0.0, 8.027, -1.419], [-4.013, 6.02, 0.0], [-4.013, 10.033, 0.0], [-4.013, 14.047, 0.0], [0.0, 2.007, 0.0], [0.0, 6.02, 0.0], [0.0, 10.033, 0.0], [-2.007, 2.007, 1.419], [-2.007, 6.02, 1.419], [-2.007, 10.033, 1.419], [-6.02, 6.02, 1.419], [-6.02, 10.033, 1.419], [2.007, 6.02, 1.419], [-2.007, 4.013, 2.838], [-2.007, 8.027, 2.838], [-2.007, 12.04, 2.838], [-6.02, 8.027, 2.838], [-6.02, 12.04, 2.838], [2.007, 8.027, 2.838], [-8.027, 8.027, 4.257], [0.0, 4.013, 4.257], [0.0, 8.027, 4.257], [-4.013, 4.013, 4.257], [-4.013, 8.027, 4.257], [-4.013, 12.04, 4.257], [-0.044, 1.996, 5.583], [0.003, 6.033, 5.702], [-0.048, 10.062, 5.697], [-4.016, 6.012, 5.746], [-3.999, 10.045, 5.636], [-4.01, 14.036, 5.733], [-6.059, 9.964, 6.894], [-1.994, 2.023, 7.012], [-1.97, 6.071, 7.18], [1.993, 6.052, 7.177], [-2.075, 10.126, 7.174], [-2.021, 14.042, 7.227], [-6.083, 11.891, 8.366], [-6.086, 8.109, 8.504], [2.083, 8.149, 8.567], [-1.79, 3.98, 8.53], [-2.036, 8.131, 8.605], [-1.936, 12.143, 8.877], [-4.161, 10.954, 9.58], [0.262, 11.384, 9.821], [0.047, 8.769, 9.859], [0.158, 3.17, 9.963], [-4.143, 8.429, 10.002], [0.025, 0.525, 10.04], [-0.869, 5.806, 10.892], [-5.197, 13.528, 10.941], [-3.068, 12.258, 11.34], [-1.971, 10.063, 11.838], [-5.454, 10.79, 11.962], [0.774, 4.429, 12.02], [-0.55, 7.987, 12.061], [-3.269, 4.374, 12.115], [-3.951, 15.275, 12.186], [-5.035, 8.309, 12.459], [-5.872, 6.053, 12.537], [1.588, 7.184, 13.179], [-1.53, 5.553, 13.306], [-2.726, 7.948, 13.453], [-1.159, 11.786, 13.455], [-5.002, 13.115, 13.52], [0.37, 9.719, 13.551], [-3.661, 10.498, 13.598], [-7.145, 8.96, 13.623], [-0.523, 3.285, 13.65], [-4.05, 6.122, 14.365], [2.565, 9.222, 14.456], [-6.186, 10.986, 14.628], [-0.588, 7.673, 14.824], [-3.034, 12.529, 14.973], [-2.786, 3.782, 14.902], [0.657, 5.336, 14.909], [-4.235, 14.932, 14.951], [-4.961, 8.539, 15.021], [-1.761, 9.942, 15.133], [-1.704, 5.645, 16.078], [-6.061, 6.496, 16.148], [-7.228, 8.916, 16.15], [-0.435, 3.265, 16.161], [-2.882, 7.996, 16.179], [1.656, 7.318, 16.166], [-0.833, 12.152, 16.179], [0.454, 9.695, 16.217], [-4.047, 10.517, 16.248], [-5.209, 12.922, 16.234], [-3.828, 6.057, 17.665], [-6.257, 10.915, 17.584], [-0.618, 7.69, 17.573], [-3.044, 12.542, 17.774], [2.622, 9.319, 17.658], [-2.624, 3.688, 17.55], [-5.047, 8.49, 17.599], [0.54, 5.311, 17.492], [-1.823, 10.089, 17.582], [-4.214, 14.951, 17.597], [-6.033, 6.503, 18.95], [-0.413, 3.313, 18.942], [-2.83, 8.101, 18.95], [-5.264, 12.914, 18.927], [0.381, 9.7, 18.939], [-0.827, 12.105, 18.948], [-7.236, 8.923, 18.95], [-1.624, 5.7, 18.928], [-4.04, 10.507, 18.958], [1.568, 7.29, 18.917], [-5.038, 8.519, 20.373], [0.577, 5.311, 20.355], [-1.815, 10.101, 20.349], [-4.245, 14.927, 20.281], [-2.633, 3.686, 20.306], [-3.832, 6.094, 20.293], [-6.244, 10.921, 20.33], [-0.621, 7.698, 20.31], [-3.035, 12.522, 20.303], [2.586, 9.312, 20.281], [-7.258, 8.893, 21.678], [-1.655, 5.68, 21.648], [-4.03, 10.529, 21.689], [1.614, 7.316, 21.658], [-0.815, 12.112, 21.69], [-6.028, 6.497, 21.664], [-0.433, 3.29, 21.666], [-2.829, 8.12, 21.669], [-5.243, 12.932, 21.676], [0.38, 9.705, 21.676], [-6.262, 10.888, 22.982], [-0.644, 7.675, 23.016], [-3.036, 12.534, 23.05], [2.623, 9.333, 23.086], [-3.833, 6.11, 23.028], [-5.04, 8.516, 23.011], [0.546, 5.334, 22.992], [-1.847, 10.131, 23.079], [-4.199, 14.896, 23.053], [-2.604, 3.642, 23.06]]}}, {"contact_face": "(210)", "contact_strains_percent": [6.3, -4.9], "area_angstrom2": 64.4, "formula": "Ge64Rh50V14", "electron_barrier_eV": 0.7, "hole_barrier_eV": -0.05, "interface_energy_J_per_m2": -0.05, "depth_of_the_deepest_atom_whose_bonding_differs_from_the_bulks_angstrom": 4.2, "k_mesh": [4, 4, 1], "largest_force_eV_per_angstrom": 0.064, "relaxation_settled": true, "thickest_mixed_layer_angstrom": 1.2, "contact_atoms": 64, "contact_atoms_over_3.6_angstrom_from_the_semiconductors": 32, "structure_from_the_learned_potential": {"lattice_angstrom": [[8.027, 0.0, 0.0], [0.0, 8.027, 0.0], [-0.051, 2.774, 35.568]], "species": ["V", "V", "Rh", "Rh", "Rh", "Rh", "Rh", "Rh", "V", "V", "Rh", "Rh", "Rh", "Rh", "Rh", "Rh", "Ge", "Ge", "Ge", "Ge", "Rh", "Rh", "Ge", "Ge", "Ge", "Ge", "Ge", "Ge", "Ge", "Ge", "Ge", "Ge", "Ge", "Ge", "Ge", "Ge", "Ge", "Ge", "Ge", "Ge", "Ge", "Ge", "Ge", "Ge", "Ge", "Ge", "Ge", "Ge", "Ge", "Ge", "Ge", "Ge", "Ge", "Ge", "Ge", "Ge", "Ge", "Ge", "Ge", "Ge", "Ge", "Ge", "Ge", "Ge", "Ge", "Ge", "Ge", "Ge", "Ge", "Ge", "Ge", "Ge", "Ge", "Ge", "Ge", "Ge", "Ge", "Ge", "Rh", "Rh", "Ge", "Ge", "Ge", "Ge", "Rh", "Rh", "Rh", "Rh", "Rh", "Rh", "V", "V", "Rh", "Rh", "Rh", "Rh", "Rh", "Rh", "V", "V", "Rh", "Rh", "Rh", "Rh", "Rh", "Rh", "V", "V", "Rh", "Rh", "Rh", "Rh", "Rh", "Rh", "V", "V", "Rh", "Rh", "Rh", "Rh", "Rh", "Rh", "V", "V", "Rh", "Rh", "Rh", "Rh"], "cartesian_positions_angstrom": [[7.037, 4.326, -13.656], [3.058, 4.32, -13.634], [5.072, 8.356, -13.662], [1.024, 8.355, -13.611], [3.059, 6.802, -12.966], [7.062, 6.759, -12.962], [4.955, 2.746, -12.847], [1.072, 2.791, -12.848], [3.024, 1.147, -12.169], [7.048, 1.112, -12.149], [5.054, 5.159, -12.107], [1.068, 5.198, -11.983], [7.018, 3.478, -11.148], [3.026, 3.547, -10.794], [5.13, 7.654, -11.031], [1.092, 7.719, -10.878], [7.195, 6.033, -10.607], [3.103, 6.094, -10.643], [1.068, 2.136, -10.429], [4.923, 2.037, -10.466], [5.212, 5.164, -9.424], [7.005, 1.159, -9.475], [2.203, 4.467, -8.536], [6.599, 3.392, -8.567], [5.557, 7.41, -8.524], [1.785, 7.18, -8.533], [8.311, 3.969, -6.996], [4.236, 4.187, -7.193], [3.711, -0.033, -7.096], [7.849, 0.012, -7.262], [4.008, 6.062, -5.622], [4.014, 2.074, -5.791], [-0.04, 6.044, -5.717], [0.043, 1.932, -5.666], [6.02, 2.007, -4.257], [6.02, 6.02, -4.257], [2.007, 2.007, -4.257], [2.007, 6.02, -4.257], [6.02, 4.013, -2.838], [6.02, 8.027, -2.838], [2.007, 4.013, -2.838], [2.007, 8.027, -2.838], [0.0, 0.0, -1.419], [0.0, 4.013, -1.419], [4.013, 0.0, -1.419], [4.013, 4.013, -1.419], [0.0, 2.007, 0.0], [0.0, 6.02, 0.0], [4.013, 2.007, 0.0], [4.013, 6.02, 0.0], [2.007, 6.02, 1.419], [2.007, 2.007, 1.419], [6.02, 6.02, 1.419], [6.02, 2.007, 1.419], [2.007, 8.027, 2.838], [2.007, 4.013, 2.838], [6.02, 8.027, 2.838], [6.02, 4.013, 2.838], [4.013, 4.013, 4.257], [4.013, 0.0, 4.257], [8.027, 4.013, 4.257], [8.027, 0.0, 4.257], [3.974, 6.031, 5.74], [4.063, 1.997, 5.648], [7.906, 6.022, 5.685], [8.133, 2.002, 5.674], [6.09, 1.965, 7.004], [1.876, 6.101, 7.074], [2.127, 1.98, 7.151], [5.963, 5.952, 7.268], [1.732, 4.06, 8.406], [6.324, 0.052, 8.515], [5.807, 3.807, 8.612], [2.165, -0.025, 8.688], [4.489, 0.644, 9.95], [7.845, 3.569, 9.951], [0.218, 0.87, 9.952], [3.416, 4.658, 9.998], [4.827, 2.893, 10.834], [3.038, 6.899, 10.886], [0.947, 5.914, 11.843], [5.118, 6.01, 11.887], [2.846, 2.02, 12.025], [6.934, 1.958, 12.068], [7.019, 4.497, 12.203], [0.919, 0.332, 12.29], [4.912, 0.395, 12.451], [3.027, 4.577, 12.566], [0.947, 2.851, 13.405], [4.99, 2.892, 13.525], [7.019, 6.906, 13.582], [2.992, 6.944, 13.564], [0.938, 5.258, 14.264], [5.091, 5.304, 14.267], [2.985, 1.292, 14.38], [6.986, 1.246, 14.391], [0.996, 7.722, 15.024], [4.971, 7.721, 15.083], [6.989, 3.735, 15.043], [2.994, 3.725, 15.08], [0.974, 2.127, 15.958], [4.992, 2.122, 15.992], [7.013, 6.158, 15.966], [2.984, 6.124, 15.952], [0.983, 4.565, 16.848], [4.997, 4.567, 16.827], [6.988, 0.568, 16.871], [3.001, 0.564, 16.852], [0.998, 7.013, 17.615], [4.98, 6.996, 17.64], [7.003, 2.99, 17.636], [2.99, 2.986, 17.659], [0.982, 1.399, 18.496], [5.002, 1.398, 18.491], [7.021, 5.413, 18.507], [2.964, 5.416, 18.477], [0.967, 3.812, 19.368], [5.013, 3.823, 19.348], [7.006, 7.834, 19.334], [2.994, 7.838, 19.348], [0.99, 6.259, 20.133], [4.996, 6.256, 20.159], [7.0, 2.236, 20.13], [2.986, 2.232, 20.123], [0.994, 0.662, 21.032], [4.997, 0.674, 20.994], [7.012, 4.702, 21.032], [2.983, 4.667, 21.02]]}, "structure_relaxed_in_r2scan": {"lattice_angstrom": [[8.027, 0.0, 0.0], [0.0, 8.027, 0.0], [-0.048, 2.738, 35.55]], "species": ["V", "V", "Rh", "Rh", "Rh", "Rh", "Rh", "Rh", "V", "V", "Rh", "Rh", "Rh", "Rh", "Rh", "Rh", "Ge", "Ge", "Ge", "Ge", "Rh", "Rh", "Ge", "Ge", "Ge", "Ge", "Ge", "Ge", "Ge", "Ge", "Ge", "Ge", "Ge", "Ge", "Ge", "Ge", "Ge", "Ge", "Ge", "Ge", "Ge", "Ge", "Ge", "Ge", "Ge", "Ge", "Ge", "Ge", "Ge", "Ge", "Ge", "Ge", "Ge", "Ge", "Ge", "Ge", "Ge", "Ge", "Ge", "Ge", "Ge", "Ge", "Ge", "Ge", "Ge", "Ge", "Ge", "Ge", "Ge", "Ge", "Ge", "Ge", "Ge", "Ge", "Ge", "Ge", "Ge", "Ge", "Rh", "Rh", "Ge", "Ge", "Ge", "Ge", "Rh", "Rh", "Rh", "Rh", "Rh", "Rh", "V", "V", "Rh", "Rh", "Rh", "Rh", "Rh", "Rh", "V", "V", "Rh", "Rh", "Rh", "Rh", "Rh", "Rh", "V", "V", "Rh", "Rh", "Rh", "Rh", "Rh", "Rh", "V", "V", "Rh", "Rh", "Rh", "Rh", "Rh", "Rh", "V", "V", "Rh", "Rh", "Rh", "Rh"], "cartesian_positions_angstrom": [[7.049, 4.337, -13.651], [3.04, 4.344, -13.654], [5.072, 8.384, -13.638], [1.023, 8.376, -13.59], [3.049, 6.813, -12.962], [7.061, 6.77, -12.958], [4.936, 2.771, -12.831], [1.078, 2.8, -12.847], [3.023, 1.134, -12.124], [7.045, 1.114, -12.148], [5.053, 5.169, -12.132], [1.042, 5.19, -12.044], [7.018, 3.487, -11.149], [3.004, 3.546, -10.879], [5.108, 7.646, -11.048], [1.081, 7.699, -10.903], [7.206, 6.02, -10.6], [3.076, 6.095, -10.632], [1.066, 2.128, -10.423], [4.916, 2.059, -10.45], [5.21, 5.174, -9.465], [6.995, 1.146, -9.506], [2.215, 4.462, -8.543], [6.542, 3.38, -8.563], [5.562, 7.414, -8.545], [1.805, 7.187, -8.53], [8.281, 3.965, -7.022], [4.228, 4.172, -7.192], [3.735, -0.029, -7.091], [7.868, 0.003, -7.257], [4.011, 6.051, -5.625], [4.019, 2.07, -5.775], [-0.043, 6.037, -5.716], [0.045, 1.927, -5.668], [6.02, 2.007, -4.257], [6.02, 6.02, -4.257], [2.007, 2.007, -4.257], [2.007, 6.02, -4.257], [6.02, 4.013, -2.838], [6.02, 8.027, -2.838], [2.007, 4.013, -2.838], [2.007, 8.027, -2.838], [0.0, 0.0, -1.419], [0.0, 4.013, -1.419], [4.013, 0.0, -1.419], [4.013, 4.013, -1.419], [0.0, 2.007, 0.0], [0.0, 6.02, 0.0], [4.013, 2.007, 0.0], [4.013, 6.02, 0.0], [2.007, 6.02, 1.419], [2.007, 2.007, 1.419], [6.02, 6.02, 1.419], [6.02, 2.007, 1.419], [2.007, 8.027, 2.838], [2.007, 4.013, 2.838], [6.02, 8.027, 2.838], [6.02, 4.013, 2.838], [4.013, 4.013, 4.257], [4.013, 0.0, 4.257], [8.027, 4.013, 4.257], [8.027, 0.0, 4.257], [3.98, 6.033, 5.734], [4.054, 2.003, 5.646], [7.914, 6.018, 5.682], [8.12, 2.004, 5.684], [6.075, 1.976, 7.01], [1.881, 6.107, 7.074], [2.12, 1.987, 7.154], [5.964, 5.955, 7.252], [1.758, 4.07, 8.436], [6.302, 0.051, 8.514], [5.81, 3.823, 8.616], [2.154, -0.016, 8.686], [4.482, 0.646, 9.97], [7.829, 3.578, 9.963], [0.206, 0.863, 9.956], [3.474, 4.678, 9.994], [4.824, 2.889, 10.878], [3.049, 6.916, 10.923], [0.95, 5.932, 11.844], [5.126, 5.998, 11.87], [2.835, 2.039, 12.023], [6.963, 1.963, 12.056], [7.04, 4.513, 12.297], [0.937, 0.359, 12.328], [4.934, 0.413, 12.471], [3.021, 4.575, 12.574], [0.974, 2.871, 13.466], [4.99, 2.893, 13.552], [7.02, 6.928, 13.544], [2.995, 6.947, 13.572], [0.932, 5.261, 14.271], [5.109, 5.291, 14.254], [2.982, 1.293, 14.379], [6.994, 1.249, 14.387], [0.995, 7.714, 15.013], [4.97, 7.705, 15.062], [7.0, 3.72, 15.074], [2.988, 3.726, 15.077], [0.983, 2.12, 15.965], [4.994, 2.118, 15.992], [7.014, 6.156, 15.947], [2.992, 6.121, 15.965], [0.986, 4.562, 16.845], [5.005, 4.558, 16.816], [6.995, 0.549, 16.864], [2.996, 0.544, 16.837], [0.991, 7.0, 17.611], [4.987, 6.99, 17.626], [7.005, 2.979, 17.641], [2.989, 2.979, 17.66], [0.984, 1.39, 18.487], [5.0, 1.389, 18.486], [7.017, 5.406, 18.494], [2.971, 5.4, 18.481], [0.976, 3.805, 19.364], [5.007, 3.814, 19.348], [7.008, 7.826, 19.317], [2.992, 7.827, 19.332], [0.985, 6.242, 20.129], [4.991, 6.246, 20.158], [6.996, 2.235, 20.134], [2.99, 2.23, 20.113], [0.987, 0.657, 21.008], [4.998, 0.659, 20.981], [7.004, 4.681, 21.01], [2.981, 4.647, 21.028]]}}], "notes_on_the_results": {"notes": ["the chemical potentials given are in the middle of the range that the two crystals allow; the search could add or remove atoms at those, as if from a reservoir, and the interface energy includes what that gained; had the two crystals been their only source, with pure elements left over, the same cells would give about 0.3 J/m², or less if those elements reacted in turn", "at hole barriers under 0.02 eV the Fermi level is inside r²SCAN's own valence band, whose holes may hold the barrier up", "in 1 of its 2 cells the two crystals have mixed, so the interface isn't abrupt: the barrier there is that of the mixed layer found, and not of the contact's own crystal and face, and the interface energy includes the heat of that reaction, as far as this thin cell and short search let it go"]}, "run_times": ["structure search with the learned potential PET-MAD, 6 runs (128 to 223 atoms): 608 to 1,190 s each on 16 vCPUs (AMD EPYC).", "r²SCAN relaxation in our DFT code (223 atoms): 187 s on 60 vCPUs (AMD EPYC).", "r²SCAN single point in our DFT code (223 atoms): 1,051 s on 60 vCPUs (AMD EPYC).", "r²SCAN relaxation in our DFT code (128 atoms): 116 s on 16 vCPUs (AMD EPYC).", "r²SCAN single point in our DFT code (128 atoms): 277 s on 16 vCPUs (Intel Xeon)."]}